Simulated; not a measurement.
{"formula": "YFeSi", "space_group": "P4/nmm", "property": "electron–phonon coupling and superconductivity", "method": {"name": "An attempt at harmonic phonons and their coupling to the electrons by linear response in r²SCAN, without spin–orbit coupling, and then at the isotropic Eliashberg equations, with an assumed μ* of 0.13, the conventional value (arXiv:cond-mat/9604124), which we take at the phonons' root mean square energy", "program": "dft", "known_error": "In our tests on 39 superconductors it gave 0.3 to 5.5 times the measured transition temperature, and typically 1.3 times, on 20 its λ was typically 1.5 times the value inferred from experiment, and a few metals that hardly superconduct, or don't, got transitions of up to 12 K."}, "notes": ["The DFT code relaxed the crystal again in r²SCAN, where its volume is 4.4% smaller, its cell's proportions change by 14% and its atoms move by up to 0.28 Å. Linear response gave its harmonic phonons and their coupling to the electrons, on a mesh that stands for a supercell 12 Å wide. The electrons' smearing of 0.4 eV, with which the phonons were calculated, can hide a weak charge-density wave. For the sums over the Fermi surface, the phonons and their coupling were interpolated onto a much denser mesh.", "With an eighth of the points on the mesh for the Fermi surface, λ comes out within 1%, and the transition within 0.1 K. The full mesh's density of states is within 3% of the converged one. The phonons' own mesh wasn't refined. At q = (0.5, 0, 0), q = (0.5, 0, 0.5), q = (0.5, 0.5, 0) and q = (0.5, 0.5, 0.5) in the reciprocal axes of the cell that is given, where a distortion would double the primitive cell, the phonons are merely interpolated, so an instability there could be missed.", "Spin fluctuations are left out, and if they are strong here they would lower the transition, or remove it.", "The remaining notes are on the crystal's structure and ground state.", "r²SCAN puts the magnetic metals Cr, Fe and Co too low in energy beside many of their compounds, so one that has been made can seem unstable, most of all where that element is among its competing phases.", "r²SCAN can give a metal moments that are too large, or that the real one lacks, and can choose the wrong order."], "caution": "Some of these results are doubtful; see the notes after them.", "values": {"electron_phonon_coupling_lambda": null, "superconducting_temperature_K": null}, "structure": {"origin_choice": 2, "cell": {"a": 3.929, "c": 7.145}, "sites": [["Y", "2c", 0.25, 0.25, 0.334], ["Fe", "2a", 0.75, 0.25, 0], ["Si", "2c", 0.25, 0.25, 0.7863]], "relaxed_in": "r²SCAN", "starting_structure": "a calculated one from the Open Quantum Materials Database"}, "ground_state": {"method": "r²SCAN", "program": "dft", "energy_above_hull_meV_per_atom": 53, "magnetic_order": "ferromagnetic"}, "notes_on_the_results": {"notes": ["No value is given. The ground state has moments, which a run in PBEsol didn't keep, and this calculation is of the crystal without them.", "The run's numbers follow all the same. They may be far off.", "Coupling: λ = 0.41, with 0.82 states per eV per atom at r²SCAN's Fermi level. The density of states is averaged over much less than 0.1 eV, and a mean over that range differs from it. The phonons that couple have a logarithmic mean of 19.7 meV and a root mean square of 24.8 meV, so λ⟨ω²⟩ = 252 meV². That product goes inversely as the mass of the atoms that move, so it weighs light atoms most, and compares the strength of scattering only between crystals of like masses. The highest phonon is 48.1 meV.", "Phonons under 18.9 meV give half of λ. By wavevector, the 44% of the zone that couples most strongly gives half. The three lowest of the 18 branches give 31%. By the atoms that move, Y gives 0.19, Fe gives 0.13 and Si gives 0.09.", "Transition: the isotropic Eliashberg equations give 0.41 K with an assumed repulsion of μ* = 0.13 at the phonons' root mean square energy, 0.94 K with 0.10 and 0.14 K with 0.16. McMillan's formula gives 0.48 K, and Allen and Dynes's 0.49 K.", "The anisotropic equations, which let the gap vary over the Fermi surface as it can in a clean crystal, and follow the density of states away from the Fermi level, give 0.50 K. At a quarter of that temperature, the middle 90% of the states at the Fermi level have gaps of 0.060 to 0.100 meV, a spread of 55% of their mean. With a transition under 1 K, that spread is unsure, and isn't among the values.", "The coupling makes the electrons 1 + λ = 1.41 times as heavy, and with that their heat capacity over the temperature is γ = 8.18 mJ/(mol K²) per formula unit. The bands alone give a plasma energy of E = 3.2 eV and a Fermi speed of v = 0.29 × 10⁶ m/s, in the mean over directions. Without defects, the London penetration depth is then ħc√(1 + λ)/E = 73 nm. Mitrović's fit gives a superconducting gap of Δ = 0.0622 meV for the isotropic transition, and so a coherence length of ħv/(πΔ(1 + λ)) = 691 nm.", "The remaining notes are on the crystal's structure and ground state.", "Learned potentials relaxed some other structures of this formula and put them higher, and DFT didn't calculate them, so one may still be lower."]}, "run_times": {"this_property": ["r²SCAN single point, 2 runs (6 atoms): 6 s (96 k-points) and 9 s (810 k-points) on 4 vCPUs (AMD EPYC).", "r²SCAN relaxation, 2 runs (6 atoms, 384 k-points): 10 s (2 steps) and 19 s (8 steps) on 4 vCPUs (AMD EPYC).", "r²SCAN DFPT electron–phonon coupling with its ground state, Boltzmann resistivity and Eliashberg equations (6 atoms, 486 k-points, 18-point q-mesh, 9,216-point fine k- and q-mesh): 5.0 min on 60 vCPUs (Intel Xeon).", "Together these used 5.0 vCPU-hours."]}}